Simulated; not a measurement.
{"series": "Knocking the modifier's own atom off bare Mo(110), along the normal (6 in the cell, or 7.2 per nm²)", "what_changes": "the modifier, and with it the site", "about": "These values are gathered from the members' own records, and the series may have further members that aren't given here. A pair of members is compared in the methods that have both. The methods disagree on it if two put it in opposite orders, each by more than any stated margin, and it's otherwise too close to tell if one is within that margin. Signs are counted likewise. A percentage is null where the mean size is within the margin. Agreement between methods doesn't show that they're right.", "quantities": [{"quantity": "the least kick that takes it off, in eV", "methods_and_checks": ["Molecular dynamics in r²SCAN in VASP, on few k-points, with each threshold found to within 3%. Where surfaces are compared, each has one site, chosen for its few bonds to the host, and beside a foreign atom if any is. It needn't be the easiest site. A group's atoms all get the same velocity, and the threshold for a recoil of just one of them could be quite different. A sample was searched again in other functionals. Three thresholds in r²SCAN were checked against electron-beam damage. A threshold's largest part is the energy to free an atom, which was checked by 24 elements' cohesive energies, without zero-point or spin–orbit terms. In r²SCAN those are a mean of 0.36 eV (6%) off, and the differences between elements 0.51 eV (25%), of which 94% have the right sign. The three thresholds meet the marks that were set beforehand, but those differences miss theirs, of 20%, so a comparison between elemental solids is rough."], "members": [{"member": "added Br: Br from atom 61, with 3 bonds to Mo", "note": "Its own record lists doubts.", "r²SCAN": 3.98}, {"member": "added Cl: Cl from atom 42, with 3 bonds to Mo", "note": "Its own record lists doubts.", "r²SCAN": 4.35}, {"member": "added F: F from atom 60, with 3 bonds to Mo", "note": "Its own record lists doubts.", "r²SCAN": 5.57}, {"member": "added H: H from atom 36, with 3 bonds to Mo", "r²SCAN": 3.23}, {"member": "added N: N from atom 65, with 3 bonds to Mo", "r²SCAN": 6.61}, {"member": "added S: S from atom 43, with 4 bonds to Mo", "r²SCAN": 6.18}]}, {"quantity": "the frozen removal energy, in eV", "methods_and_checks": ["In VASP, on few k-points. The energy to take the kicked atoms far away with every atom frozen, theirs and the slab's, as single points on the r²SCAN structure. The slab and the free atoms are each neutral, and each the lowest that a few starting spins led to. The other methods start from r²SCAN's electronic states, and only rVV10 has long-range dispersion. Nothing relaxes, so it's more than a desorption energy. It can't be measured."], "members": [{"member": "added Br: Br from atom 61, with 3 bonds to Mo", "note": "Its own record lists doubts.", "r²SCAN": 3.74, "r²SCAN+rVV10": 4.0, "PBEsol": 4.01, "RPBE": 3.07}, {"member": "added Cl: Cl from atom 42, with 3 bonds to Mo", "note": "Its own record lists doubts.", "r²SCAN": 4.16, "r²SCAN+rVV10": 4.37, "PBEsol": 4.47, "RPBE": 3.62}, {"member": "added F: F from atom 60, with 3 bonds to Mo", "note": "Its own record lists doubts.", "r²SCAN": 5.39, "r²SCAN+rVV10": 5.48, "PBEsol": 5.67, "RPBE": 4.92}, {"member": "added H: H from atom 36, with 3 bonds to Mo", "r²SCAN": 3.21, "r²SCAN+rVV10": 3.25, "PBEsol": 3.3, "RPBE": 2.95}, {"member": "added N: N from atom 65, with 3 bonds to Mo", "r²SCAN": 6.38, "r²SCAN+rVV10": 6.49, "PBEsol": 7.19, "RPBE": 6.2}, {"member": "added S: S from atom 43, with 4 bonds to Mo", "r²SCAN": 5.92, "r²SCAN+rVV10": 6.14, "PBEsol": 6.44, "RPBE": 5.33}], "agreement": {"margin": 0.1, "all methods": {"on_each_member's_sign": {"agree": 6, "disagree": 0}, "on_each_pair's_order": {"agree": 15, "disagree": 0}}, "r²SCAN+rVV10 against r²SCAN": {"on_each_member's_sign": {"agree": 6, "disagree": 0}, "on_each_pair's_order": {"agree": 15, "disagree": 0}, "mean_difference": 0.155, "mean_absolute_difference_as_percent_of_the_mean_size": 3.2, "mean_absolute_difference_in_changes_between_members_as_percent_of_their_mean_size": 6.7}, "PBEsol against r²SCAN": {"on_each_member's_sign": {"agree": 6, "disagree": 0}, "on_each_pair's_order": {"agree": 15, "disagree": 0}, "mean_difference": 0.38, "mean_absolute_difference_as_percent_of_the_mean_size": 7.9, "mean_absolute_difference_in_changes_between_members_as_percent_of_their_mean_size": 18.5}, "RPBE against r²SCAN": {"on_each_member's_sign": {"agree": 6, "disagree": 0}, "on_each_pair's_order": {"agree": 15, "disagree": 0}, "mean_difference": -0.452, "mean_absolute_difference_as_percent_of_the_mean_size": 9.4, "mean_absolute_difference_in_changes_between_members_as_percent_of_their_mean_size": 14.9}}}]}